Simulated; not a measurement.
{"formula": "MoP2O7", "space_group": "C2", "property": "Bader charges", "method": {"name": "r²SCAN+U (U = 2.7 eV on Mo), with Bader's analysis of the density", "program": "our DFT code", "known_error": "In our tests on over 100 crystals, our DFT code's and VASP's mean charges of an element differed by 0.01 e in the median, and by about 0.3 e at most, in perchlorates, where our DFT code's match a calculation with all the electrons."}, "notes": ["Sites are numbered by element in the order of the structure's list, and are given only where an element's atoms differ by 0.05 e or more.", "A Bader charge is not an oxidation state: in a salt it's usually smaller, and in an alloy it also counts how the atoms share the space.", "Our own script averages the atoms' charges, and gives any maximum of the density on a bond between two like atoms of a non-metal or metalloid to those atoms.", "The remaining notes are on the crystal's structure and ground state.", "The gap in r²SCAN+U may be too narrow, but a U on Mo or W can also open a gap in a crystal that is really a metal.", "r²SCAN+U can choose the wrong magnetic order, or give one to a crystal that really has none."], "structure": {"cell": {"a": 6.612, "b": 8.116, "c": 4.6, "beta": 101.83}, "sites": [["Mo", "2a", 0, 0, 0], ["P", "4c", 0.1996, 0.3441, 0.416], ["O", "2b", 0, 0.4267, 0.5], ["O", "4c", 0.1398, 0.1775, 0.2783], ["O", "4c", 0.1414, 0.8256, 0.2976], ["O", "4c", 0.2407, 0.9642, 0.8078]], "relaxed_in": "r²SCAN+U (U = 2.7 eV on Mo)", "starting_structure": "a calculated one from the Materials Project"}, "values": {"mean_charges_e": {"Mo": 2.55, "P": 3.9, "O": -1.48}, "charges_of_unlike_sites_e": {"O1": -1.59, "O2": -1.49, "O3": -1.47, "O4": -1.43}, "mean_basin_volumes_Å3": {"Mo": 10.6, "P": 2.7, "O": 14.8}}, "ground_state": {"method": "r²SCAN+U", "program": "our DFT code", "energy_above_hull_meV_per_atom": 20, "magnetic_order": "antiferromagnetic"}, "notes_on_the_results": {"notes": ["The remaining notes are on the crystal's structure and ground state.", "The crystal lies 20 meV per atom above another structure of this formula, one from the Materials Project in space group P2_1."]}, "run_times": {"this_property": ["Our DFT code, r²SCAN+U single point with Bader charges (20 atoms, 180 k-points, spin-polarised): 31 s on 16 vCPUs (AMD EPYC)."]}}